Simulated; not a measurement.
{"material": "I4₁/amd Mo₂N(100) on Im-3m Ta(110)", "family": "joints between two conductors", "design": {"substrate": "Ta", "film": "Mo2N", "fit": 1}, "method": "One abrupt interface between two stoichiometric slabs in vacuum, at 0 K, with the film strained to the substrate. Each crystal was relaxed beforehand in r²SCAN+rVV10 in VASP. The learned potential PET-MAD ranked its faces and endings, and with D3 chose the arrangement, and but for a ferromagnet set the film's thinning and inner displacements and each slab's far face, which DFT holds as they are. r²SCAN+rVV10 in our DFT code (PAW, 480 eV, dipole correction) relaxed up to 6 Å on each side of the interface, and the same atoms of each slab alone, for up to three pairs of endings. The values are those of the pair with the highest work of separation less what its two cuts cost in the potential.", "check_against_measurements": {"summary": "The works were compared with published values for 30 pairs. The 6 pairs of solid elements, whose values rest on estimated surface energies, were 0.27 J/m² off (root mean square), but the 24 of a metal on a carbide, nitride or boride, mostly measured as liquid drops and then raised by 28% (the median by which the solid metals' calculated surface energies exceed their liquids' measured surface tensions), were 1.3 J/m² too high on average, and their differences hardly beat predicting none (1.15 against 1.26 J/m²). The work functions of 41 faces, nearly all of elements, were 0.31 eV off, and 0.11 eV too low on average. Works between other compounds, and the distance, are unchecked. About a fifth of the library was added after this comparison: most of its magnets, ordered alloys and semimetals, every crystal of over 24 atoms, and those with Pr, Nd or a noble gas.", "properties": {"work of separation": {"bar": "missed, with an error in a change of 1.18 J/m², against a bar of 0.45 and 1.44 for predicting no change", "least_change_taken_as_resolved": "1.45 J/m²"}, "contact potential": {"bar": "missed, with an error in a change of 0.41 eV, against a bar of 0.30 and 0.82 for predicting no change", "least_change_taken_as_resolved": "0.45 eV"}}}, "warnings": ["Nothing tests whether the two crystals would react, or whether this interface could be grown. Other faces, endings or oxygen contents can give very different values."], "substrate": {"formula": "Ta", "space_group": "Im-3m", "lattice_lengths_A": [3.294, 3.294, 3.294], "face": "(110)", "cells_in_the_ending": 1, "outer_planes_before_relaxing": "Ta, Ta at 2.3 Å", "bare_work_function_eV": 4.96}, "film": {"formula": "Mo2N", "space_group": "I4_1/amd", "lattice_lengths_A": [4.255, 4.255, 7.913], "face": "(100)", "cells_in_the_ending": 1, "outer_planes_before_relaxing": "Mo₄N₂, Mo₄N₂ at 2.1 Å", "bare_work_function_eV": 3.97}, "fit": "2 cells of Mo₂N(100) on 9 of Ta(110), with [001] along [1-12], in 69.1 Å² and 117 atoms; the film is strained by +2.0% and +0.6% in the plane and −0.6% along its normal", "values": {"work_of_separation_J_per_m2": 4.77, "shortest_distance_across_A": 2.12, "contact_potential_eV": -0.99}, "standard_errors": {}, "definitions": {"work_of_separation_J_per_m2": "The energy to part the interface into two relaxed slabs, with the film still strained.", "shortest_distance_across_A": "The shortest distance between an atom of the substrate and one of the film.", "contact_potential_eV": "The film's work function less the substrate's, on the bare faces that join."}, "search": ["the learned potential PET-MAD, with D3's dispersion, relaxed 32 placings, and has a work of separation of 4.76 J/m² for this one", "Mo₂N ends, before relaxing and in one cell of its face, in Mo₄N₂, Mo₄N₂ at 2.1 Å"], "other_endings": [], "bonding": "shortest distance across 2.12 Å (N–Ta, the film's atom first); contacts within 1.17 times their covalent radii and 0.7 Å of both atoms' shortest: N–Ta 8.7 per nm² at 2.12–2.23 Å, Mo–Ta 14.5 per nm² at 2.64–2.94 Å", "structure": {"cell_A": [[0.0, 8.069, 0.0], [-8.558, 0.0, 0.0], [0.0, 0.0, 35.84]], "symbols": "Ta Ta Ta Ta Ta Ta Ta Ta Ta Ta Ta Ta Ta Ta Ta Ta Ta Ta Ta Ta Ta Ta Ta Ta Ta Ta Ta Ta Ta Ta Ta Ta Ta Ta Ta Ta Ta Ta Ta Ta Ta Ta Ta Ta Ta Mo Mo Mo Mo N N Mo Mo Mo Mo N N Mo Mo Mo Mo N N Mo Mo Mo Mo N N Mo Mo Mo Mo N N Mo Mo Mo Mo N N Mo Mo Mo Mo N N Mo Mo Mo Mo N N Mo Mo Mo Mo N N Mo Mo Mo Mo N N Mo Mo Mo Mo N N Mo Mo Mo Mo N N", "substrate_atoms": 45, "positions_from_the_learned_potential_A": [[-5.7, 8.07, 6.78], [-4.75, 1.34, 8.99], [-5.71, -0.0, 11.35], [-4.75, 1.34, 13.65], [-5.74, 0.09, 15.97], [-6.66, 2.69, 6.78], [-5.71, 4.03, 8.99], [-6.66, 2.69, 11.35], [-5.7, 4.04, 13.72], [-6.64, 2.79, 16.05], [-7.61, 5.38, 6.78], [-6.66, 6.72, 8.99], [-7.61, 5.38, 11.35], [-6.64, 6.74, 13.66], [-7.66, 5.32, 15.9], [-2.85, 8.07, 6.78], [-1.9, 1.34, 8.99], [-2.85, -0.0, 11.35], [-1.91, 1.33, 13.71], [-2.83, 8.02, 16.19], [-3.8, 2.69, 6.78], [-2.85, 4.03, 8.99], [-3.8, 2.69, 11.35], [-2.86, 4.03, 13.65], [-3.8, 2.69, 15.95], [-4.75, 5.38, 6.78], [-3.8, 6.72, 8.99], [-4.75, 5.38, 11.35], [-3.8, 6.72, 13.72], [-4.77, 5.41, 16.19], [-8.56, 8.07, 6.78], [-7.61, 1.34, 8.99], [0.0, 0.0, 11.35], [-7.59, 1.36, 13.68], [-8.51, 0.05, 15.89], [-0.95, 2.69, 6.78], [-8.56, 4.03, 8.99], [-0.95, 2.69, 11.35], [-0.02, 4.02, 13.68], [-0.97, 2.57, 16.05], [-1.9, 5.38, 6.78], [-0.95, 6.72, 8.99], [-1.9, 5.38, 11.35], [-0.96, 6.7, 13.66], [-1.86, 5.28, 15.98], [-4.88, 1.74, 28.78], [-2.74, 3.62, 28.78], [-7.02, 7.57, 28.7], [-4.88, 5.86, 28.7], [-2.74, 1.51, 29.06], [-4.88, 3.85, 29.05], [-7.02, 5.49, 26.74], [-4.88, 7.95, 26.75], [-4.88, 3.62, 26.83], [-2.74, 1.74, 26.83], [-4.88, 5.77, 26.72], [-2.74, 7.66, 26.72], [-4.88, 1.7, 24.67], [-2.75, 3.67, 24.66], [-7.01, 7.55, 24.64], [-4.88, 5.88, 24.64], [-2.74, 1.58, 24.69], [-4.9, 3.78, 24.69], [-7.02, 5.54, 22.59], [-4.87, 7.87, 22.57], [-4.87, 3.59, 22.57], [-2.75, 1.77, 22.57], [-4.89, 5.73, 22.54], [-2.73, 7.7, 22.54], [-4.89, 1.53, 20.46], [-2.73, 3.83, 20.46], [-7.03, 7.68, 20.46], [-4.88, 5.78, 20.45], [-2.75, 1.69, 20.44], [-4.88, 3.66, 20.44], [-6.97, 5.78, 18.44], [-4.91, 7.7, 18.48], [-4.93, 3.43, 18.34], [-2.68, 1.93, 18.33], [-4.84, 5.54, 18.3], [-2.77, 7.89, 18.3], [-0.6, 1.74, 28.78], [-7.02, 3.62, 28.78], [-2.74, 7.57, 28.7], [-0.6, 5.86, 28.7], [-7.02, 1.51, 29.06], [-0.6, 3.85, 29.05], [-2.74, 5.49, 26.74], [-0.6, 7.95, 26.75], [-0.6, 3.62, 26.83], [-7.02, 1.74, 26.83], [-0.6, 5.77, 26.72], [-7.02, 7.66, 26.72], [-0.6, 1.7, 24.67], [-7.03, 3.67, 24.66], [-2.74, 7.55, 24.64], [-0.6, 5.88, 24.64], [-7.02, 1.58, 24.69], [-0.62, 3.78, 24.69], [-2.74, 5.56, 22.57], [-0.6, 7.89, 22.59], [-0.59, 3.6, 22.57], [-7.03, 1.77, 22.57], [-0.61, 5.74, 22.5], [-7.02, 7.69, 22.5], [-0.61, 1.5, 20.52], [-7.01, 3.86, 20.52], [-2.73, 7.64, 20.45], [-0.59, 5.74, 20.46], [-7.04, 1.74, 20.47], [-0.58, 3.61, 20.47], [-2.71, 5.73, 18.48], [-0.63, 7.65, 18.42], [-0.5, 3.82, 18.43], [-7.11, 1.52, 18.43], [-0.52, 5.68, 17.64], [-7.08, 7.74, 17.62]], "relaxed_positions_A": [[-5.7, 8.07, 6.78], [-4.75, 1.34, 8.99], [-5.71, 0.0, 11.35], [-4.75, 1.34, 13.63], [-5.74, 0.1, 15.94], [-6.66, 2.69, 6.78], [-5.71, 4.03, 8.99], [-6.66, 2.69, 11.35], [-5.7, 4.04, 13.69], [-6.65, 2.8, 16.05], [-7.61, 5.38, 6.78], [-6.66, 6.72, 8.99], [-7.61, 5.38, 11.35], [-6.64, 6.72, 13.63], [-7.66, 5.33, 15.88], [-2.85, 8.07, 6.78], [-1.9, 1.34, 8.99], [-2.85, 0.0, 11.35], [-1.91, 1.34, 13.69], [-2.84, 7.99, 16.17], [-3.8, 2.69, 6.78], [-2.85, 4.03, 8.99], [-3.8, 2.69, 11.35], [-2.86, 4.04, 13.63], [-3.8, 2.69, 15.98], [-4.75, 5.38, 6.78], [-3.8, 6.72, 8.99], [-4.75, 5.38, 11.35], [-3.8, 6.72, 13.69], [-4.77, 5.45, 16.17], [-8.56, 8.07, 6.78], [-7.61, 1.34, 8.99], [0.0, 0.0, 11.35], [-7.59, 1.36, 13.64], [-8.5, 0.05, 15.88], [-0.95, 2.69, 6.78], [-8.56, 4.03, 8.99], [-0.95, 2.69, 11.35], [-0.01, 4.02, 13.64], [-0.96, 2.57, 16.05], [-1.9, 5.38, 6.78], [-0.95, 6.72, 8.99], [-1.9, 5.38, 11.35], [-0.97, 6.72, 13.63], [-1.87, 5.27, 15.94], [-4.87, 1.74, 28.78], [-2.74, 3.62, 28.78], [-7.01, 7.57, 28.69], [-4.88, 5.86, 28.69], [-2.74, 1.51, 29.05], [-4.88, 3.85, 29.05], [-7.02, 5.48, 26.74], [-4.87, 7.94, 26.75], [-4.87, 3.62, 26.83], [-2.74, 1.74, 26.83], [-4.88, 5.77, 26.72], [-2.73, 7.65, 26.72], [-4.87, 1.7, 24.66], [-2.74, 3.67, 24.66], [-7.01, 7.55, 24.63], [-4.87, 5.88, 24.63], [-2.74, 1.58, 24.69], [-4.89, 3.78, 24.69], [-7.0, 5.62, 22.55], [-4.87, 7.77, 22.54], [-4.88, 3.57, 22.57], [-2.74, 1.79, 22.57], [-4.88, 5.66, 22.54], [-2.74, 7.77, 22.54], [-4.88, 1.55, 20.44], [-2.73, 3.81, 20.44], [-7.02, 7.7, 20.46], [-4.87, 5.76, 20.43], [-2.75, 1.69, 20.45], [-4.86, 3.67, 20.45], [-6.98, 5.79, 18.42], [-4.91, 7.73, 18.41], [-4.94, 3.49, 18.33], [-2.68, 1.87, 18.33], [-4.83, 5.61, 18.28], [-2.78, 7.83, 18.28], [-0.6, 1.74, 28.78], [-7.02, 3.62, 28.78], [-2.73, 7.57, 28.69], [-0.6, 5.86, 28.69], [-7.02, 1.51, 29.05], [-0.6, 3.85, 29.05], [-2.74, 5.48, 26.74], [-0.59, 7.94, 26.75], [-0.59, 3.62, 26.83], [-7.02, 1.74, 26.83], [-0.6, 5.77, 26.72], [-7.01, 7.65, 26.72], [-0.59, 1.7, 24.66], [-7.02, 3.67, 24.66], [-2.73, 7.55, 24.63], [-0.59, 5.88, 24.63], [-7.02, 1.58, 24.69], [-0.61, 3.78, 24.69], [-2.74, 5.65, 22.54], [-0.61, 7.81, 22.55], [-0.6, 3.59, 22.57], [-7.01, 1.77, 22.57], [-0.6, 5.67, 22.51], [-7.01, 7.76, 22.52], [-0.6, 1.51, 20.48], [-7.01, 3.85, 20.48], [-2.74, 7.67, 20.43], [-0.59, 5.73, 20.46], [-7.05, 1.74, 20.45], [-0.57, 3.62, 20.45], [-2.7, 5.7, 18.41], [-0.63, 7.64, 18.41], [-0.53, 3.81, 18.4], [-7.08, 1.55, 18.39], [-0.48, 5.67, 17.61], [-7.13, 7.75, 17.59]], "largest_force_eV_per_A": 0.07}, "run_times": ["structure search with the learned potential PET-MAD and D3 (117 atoms): 183 s on 16 vCPUs (AMD EPYC).", "r²SCAN+rVV10 relaxation of a slab in our DFT code, 3 runs (45 to 117 atoms): 33 to 286 s each on 16 vCPUs (AMD EPYC).", "r²SCAN+rVV10 single point of a slab in our DFT code, 3 runs (45 to 117 atoms): 42 to 199 s each on 16 vCPUs (AMD EPYC, Intel Xeon)."]}